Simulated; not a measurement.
{"formula": "CaHgSi", "space_group": "Cmcm", "property": "Bader charges", "method": {"name": "r²SCAN, with Bader's analysis of the density", "program": "our DFT code", "known_error": "In our tests on over 100 crystals, our DFT code's and VASP's mean charges of an element differed by 0.01 e in the median, and by about 0.3 e at most, in perchlorates, where our DFT code's match a calculation with all the electrons."}, "notes": ["A Bader charge is not an oxidation state: in a salt it's usually smaller, and in an alloy it also counts how the atoms share the space.", "Our own script averages the atoms' charges, and gives any maximum of the density on a bond between two like atoms of a non-metal or metalloid to those atoms.", "Electrons between the atoms, as in an electride, count as an atom's unless the density has a maximum there.", "The values leave out spin–orbit coupling."], "caution": "The crystal's structure or ground state is in some doubt; see the notes after the results.", "structure": {"cell": {"a": 4.409, "b": 16.4, "c": 3.858}, "sites": [["Ca", "4c", 0, 0.0989, 0.25], ["Hg", "4c", 0, 0.288, 0.25], ["Si", "4c", 0, 0.4576, 0.25]], "relaxed_in": "r²SCAN", "starting_structure": "a calculated one from the Alexandria database"}, "values": {"mean_charges_e": {"Ca": 1.38, "Hg": -0.48, "Si": -0.9}, "mean_basin_volumes_Å3": {"Ca": 14.3, "Hg": 29.8, "Si": 25.7}}, "ground_state": {"method": "r²SCAN", "program": "our DFT code", "energy_above_hull_meV_per_atom": 15, "magnetic_order": "none"}, "notes_on_the_results": {"notes": ["The remaining notes are on the crystal's structure and ground state.", "Learned potentials relaxed some other structures of this formula and put them higher, and DFT didn't calculate them, so one may still be lower."]}, "run_times": {"this_property": ["Our DFT code, r²SCAN single point with Bader charges (6 atoms, 640 k-points): 32 s on 4 vCPUs (Intel Xeon)."]}}